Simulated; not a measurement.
{"formula": "Zn4Te3Se", "space_group": "P-43m", "property": "point defect", "of": {"defect": "interstitial H"}, "method": {"name": "r²SCAN+rVV10 supercell at one k-point, searched from several starting structures in PBEsol, corrected for its size, and set against HSE06's band edges", "program": "VASP 6.6.1, with our DFT code for the band edges and the permittivity, and pydefect 0.10.1 for the correction", "known_error": "Hydrogen's levels were 0.07 eV from measured ones on average in eight semiconductors; formation energies were 0.5 eV off for Schottky and Frenkel pairs, nearly all in halides, and a like calculation of neutral oxygen vacancies was 0.8 eV off."}, "notes": ["Charges from +1 to −1 were calculated, in a supercell of 48 atoms whose images lie 10.3 Å apart. There, at one mean-value k-point, away from Γ, VASP relaxed eleven defect structures with PBEsol, and then, with r²SCAN+rVV10, the best at each charge that the defect held. A relaxation stops, often at its first step in the second functional, once it is predicted to gain under 4 meV more in the first or 8 meV in the second, and that gain is counted. One that runs out of steps may have up to 50 meV left. The size correction (after Kumagai and Oba) uses a static permittivity of 10.2.", "H₂ is taken as no richer than at 1000 K and 1 bar, and all else is at 0 K.", "Only its likeliest places were calculated, so a lower one may have been missed. Only the nearest neighbours are listed, so longer bonds may be left out.", "The remaining notes are on the crystal's structure and ground state.", "The gap in r²SCAN+rVV10 is typically 20 to 30% too narrow, by our tests.", "With spin–orbit coupling a gap in r²SCAN+rVV10 is usually too narrow, so it needn't be nearer the real one than the gap without."], "values": {"host_band_gap_eV": 2.08, "stable_charges": [1, -1], "transition_levels": [{"charges": "+1/-1", "above_valence_band_eV": 1.16, "below_conduction_band_eV": 0.93}], "formation_energy_with_fermi_level_at_valence_band_top_eV": {"+1": 1.08, "-1": 3.4}, "formation_energy_with_fermi_level_in_mid_gap_eV": 2.12, "growth_for_these_energies": {"favours_the_defect": "most", "chemical_potentials_from_elements_at_0_K_eV": {"H": -0.71}, "in_equilibrium_with": ["H₂ gas at 1000 K and 1 bar"]}}, "structure": {"cell": {"a": 5.974}, "sites": [["Zn", "4e", 0.2406, 0.2406, 0.2406], ["Te", "3c", 0, 0.5, 0.5], ["Se", "1a", 0, 0, 0]], "relaxed_in": "r²SCAN+rVV10", "starting_structure": "an ordered model of a disordered alloy, made by putting other elements into a structure from the Materials Project or the Crystallography Open Database and relaxing it with the learned potential PET-OMat"}, "ground_state": {"method": "r²SCAN+rVV10", "program": "our DFT code", "energy_above_hull_meV_per_atom": 18, "magnetic_order": "none"}, "notes_on_the_results": {"notes": ["Aligned by the mean electrostatic potential, HSE06's valence-band top lies 0.27 eV below r²SCAN+rVV10's, and its conduction-band bottom 0.24 eV above r²SCAN+rVV10's, whose gap is 1.58 eV with the supercell's settings. These values leave out spin–orbit coupling, which narrows the ground state's gap by 0.24 eV. Unless it is said below, a deep level stays put while those edges move, so its depth changes by that edge's shift.", "The level (+1/−1) takes more than one electron at once (negative U), and there the charge 0 lies 0.32 eV higher with its electron self-trapped (and its self-interaction taken out).", "At a charge of +1, it has 1 Se at 1.49 Å, and one Zn atom has moved 0.9 Å away from it. At a charge of −1, it has 2 Zn at 1.67 to 1.78 Å, and one Zn atom has moved 0.8 Å towards it.", "The following capture's numbers are only for information, and aren't settled, since one of its two states is never stable. At a charge of 0 the defect can capture a hole from the valence-band top, which frees 1.48 eV. The atoms then move, by 4.5 amu^½ Å in mass-weighted distance, and give 0.81 eV to phonons, so the emission peaks at 0.67 eV. Of that relaxation, 0.05 eV is the correction for the cell's size, mostly for the ions' polarisation beyond it. The motion and its forces are only those within the cell. By the forces that set off that motion, the phonons' mean energy is 127 meV, and so the Huang–Rhys factor is 6.4. That makes the band 0.76 eV wide at half its height in the cold, and 0.76 eV at 300 K. The two states' parabolas cross 0.14 eV up, which is the classical barrier to capture without light. Any error in HSE06's gap passes into these energies. This capture is at the level (+1/0), 1.48 eV above the valence-band top and 0.61 eV below the conduction-band bottom. That isn't among the levels above, since the state at a charge of 0 misses being stable by 0.32 eV where it comes nearest. In that state the electron traps itself. 36% of its orbital is on one Se, with 19% on one Zn and 12% on one H nearby. The Se's bond to H, of 1.49 Å, lengthens by 0.32 Å, and its 3 bonds to Zn, of 2.57 Å, shorten by 0.09 Å. The Se moves 0.18 Å relative to those neighbours.", "With the Fermi level at the valence-band top, the formation energy is 2.56 eV at a charge of 0. By these runs that charge is never stable."]}, "run_times": {"this_property": ["Our DFT code, r²SCAN single point, 2 runs (8 atoms): 5 s (54 k-points) and 8 s (256 k-points) on 4 vCPUs (AMD EPYC 9R45).", "Our DFT code, r²SCAN single point with band energies, 3 runs (8 atoms): from 6 s (5×5×5 k-mesh, bands at 4 k-points) to 14 s (54 k-points, bands at 19 k-points) on 4 vCPUs, summing to 33 s.", "Our DFT code, HSE06 single point with band energies (8 atoms, 54 k-points, bands at 1 k-point): 15 s on 16 vCPUs (AMD EPYC).", "Our DFT code, r²SCAN DFPT Γ-point phonons, permittivity and Born charges with their ground state (8 atoms, 5×5×5 k-mesh, 5×5×5 k-mesh for the density and further k-points of its own for the field's response): 30 s on 16 vCPUs (AMD EPYC).", "pydefect, finite-size charge corrections, 15 runs: 2 to 3 s each on 4 vCPUs (Intel Xeon), summing to 31 s.", "Its runs, timed or not, include those on the perfect crystal, and any on an element, but not those behind its hull of competing phases."]}}